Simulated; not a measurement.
{"material": "amorphous Hf₄₈Ti₁₉Ta₁₈Si₁₅ oxide", "family": "amorphous high-κ oxides", "design": {"base": "Hf", "second": "Si", "second_percent": 15, "third": "Ti", "third_percent": 19, "fourth": "Ta", "fourth_percent": 18, "nitrogen": 0}, "nominal_atomic_percent": {"Hf": 15.53, "O": 67.64, "Si": 4.85, "Ta": 5.83, "Ti": 6.15}, "method": "One cell of this glass, which learned potentials quenched from the melt and DFT then relaxed. One cell's values scatter about the glass's. Springs kept the hot anions from pairing. So fast a quench leaves more disorder than a real glass has, and the composition may really crystallise or unmix. VASP then calculated the cells in r²SCAN+rVV10 at one k-point, without spin. A cell counts as relaxed if no force is over 0.15 eV/Å. A learned potential proposes how the ions follow a strain or a field, and directions in which it slides are pinned. That can leave one cell's modulus a fifth too high. The moduli are Voigt's averages, an upper bound. Neighbours are counted within 1.32 times the cation's usual distance to its three nearest anions, and their means are over the cations. The mean bond length averages each kind of bond's median. The formation energy is from the elements' crystals and molecules, whose runs had their own cutoff and k-meshes, with no correction. The electrons' responses are plain r²SCAN's. The spectrum is of independent electrons on a finer mesh, with the empty bands raised by HSE06's shift. Tauc's line is fitted where α is 30,000 to 200,000 per cm, and no gap is given where it ends well below the cells' lowest transitions. The index is at 633 nm, from ε∞ in a finite field, with that spectrum's dispersion.", "check_against_measurements": {"summary": "Against measurements on dense films and bulk glasses of oxides and oxynitrides, this method's mean error, and its root-mean-square error in a change, were: density 1% low and 5% (45 cases); Young's modulus 18% low and 21% (29 cases); index 1% high and 3% (34 cases); dielectric constant κ 3% low and 37% (76 cases); Tauc gap 13% low and 23% (31 cases, and 1 with no value). Over amorphous materials of all sorts, they were 1% high and 2% for 50 bond lengths, and 1% high and 13% for 53 coordination numbers. No formation energy or thermal conductivity was compared.", "properties": {"density": {"bar": "met", "least_change_taken_as_resolved": "12%"}, "Young's modulus": {"bar": "missed, with an error in a change of 21% (23% among films), against a bar of 11% and 64% for predicting no change", "least_change_taken_as_resolved": "26%"}, "refractive index": {"bar": "missed, with an error in a change of 4.1% among films, against a bar of 3.5% and 19% for predicting no change", "least_change_taken_as_resolved": "7%"}, "dielectric constant κ": {"bar": "missed, with an error in a change of 37% (45% among films), against a bar of 15% and 90% for predicting no change", "least_change_taken_as_resolved": "57%"}, "Tauc gap": {"bar": "missed, with an error in a change of 23%, against a bar of 9% and 39% for predicting no change", "least_change_taken_as_resolved": "26%"}, "mean bond length": {"bar": "missed, with an error in a change of 2.7% among films, against a bar of 2% and 22% for predicting no change", "least_change_taken_as_resolved": "4%"}, "mean coordination number": {"bar": "missed, with an error in a change of 13% (15% among films), against a bar of 10% and 69% for predicting no change", "least_change_taken_as_resolved": "17%"}}}, "atoms_in_the_cell": {"Hf": 15, "O": 67, "Si": 5, "Ta": 6, "Ti": 6}, "density_g_per_cm3": 7.349, "youngs_modulus_gpa": 126.744, "mean_coordination": 5.875, "mean_bond_length_angstrom": 1.992, "formation_energy_ev_per_atom": -3.354, "bulk_modulus_gpa": 123.022, "shear_modulus_gpa": 47.709, "failures": [], "structure_from_the_learned_potential": {"cubic_cell_side_angstrom": 10.611, "positions_angstrom": {"Hf": [[5.149, 5.808, 1.757], [2.612, 0.064, 3.736], [4.486, 0.008, 9.249], [8.012, 8.379, 1.86], [2.621, 3.507, 4.997], [6.533, 7.599, 4.778], [3.099, 2.938, 9.653], [6.722, 4.012, 10.124], [7.621, 0.088, 10.296], [10.375, 0.509, 2.128], [6.188, 4.234, 4.584], [10.585, 1.024, 9.07], [10.006, 7.712, 9.796], [5.094, 1.482, 6.352], [0.442, 4.239, 8.097]], "O": [[10.13, 5.952, 8.732], [3.202, 2.062, 3.384], [2.007, 9.2, 7.211], [5.834, 5.599, 6.153], [5.612, 9.975, 0.229], [1.652, 3.619, 6.673], [4.169, 6.819, 0.125], [2.452, 4.838, 9.015], [5.215, 5.39, 8.768], [6.967, 2.431, 4.14], [5.806, 1.518, 2.045], [1.647, 7.333, 9.5], [4.008, 8.49, 8.63], [10.28, 5.279, 6.281], [6.204, 6.01, 3.551], [4.072, 10.441, 7.123], [10.207, 9.101, 4.93], [0.342, 9.58, 9.596], [8.802, 7.224, 3.454], [8.937, 4.266, 3.039], [0.49, 0.57, 6.952], [8.857, 0.675, 3.684], [0.688, 0.746, 4.147], [0.943, 7.211, 3.707], [9.661, 2.399, 5.45], [2.509, 3.579, 1.305], [1.08, 2.734, 9.408], [6.412, 10.163, 8.547], [9.143, 6.83, 0.793], [8.665, 0.604, 8.428], [6.982, 9.173, 3.653], [3.117, 9.528, 10.593], [2.677, 9.02, 4.889], [4.179, 9.896, 2.61], [4.513, 7.606, 4.938], [0.308, 4.977, 1.35], [3.761, 1.443, 0.247], [1.616, 10.468, 2.058], [10.0, 9.024, 2.306], [4.924, 4.036, 2.835], [6.063, 7.758, 1.564], [8.004, 4.671, 5.455], [5.433, 0.4, 4.717], [3.622, 7.225, 2.444], [4.61, 3.266, 5.557], [7.702, 10.46, 1.706], [2.727, 1.238, 5.779], [0.969, 3.889, 3.724], [8.153, 10.321, 6.063], [7.496, 6.391, 8.13], [7.087, 2.048, 9.646], [9.259, 8.268, 7.978], [0.215, 2.379, 1.807], [2.993, 5.405, 4.557], [8.668, 3.929, 0.021], [4.405, 2.06, 8.388], [6.912, 5.324, 1.016], [8.354, 8.853, 10.384], [8.166, 7.608, 5.951], [5.96, 8.577, 6.589], [7.13, 3.953, 8.108], [9.598, 0.793, 0.188], [2.267, 0.577, 8.687], [9.476, 2.836, 8.162], [4.794, 3.818, 0.282], [6.939, 1.859, 6.899], [3.289, 6.788, 7.093]], "Si": [[7.917, 2.192, 8.134], [1.035, 3.715, 2.032], [2.221, 0.248, 7.018], [6.38, 5.345, 7.613], [10.198, 8.073, 3.659]], "Ta": [[9.887, 0.344, 5.359], [3.501, 6.46, 8.944], [6.863, 0.652, 3.45], [4.407, 8.765, 1.217], [4.234, 2.503, 1.839], [9.651, 4.087, 4.783]], "Ti": [[3.922, 8.485, 6.506], [9.065, 5.038, 1.344], [7.569, 9.222, 7.313], [9.038, 6.576, 7.127], [2.035, 9.053, 9.119], [2.795, 7.136, 4.079]]}}, "structure_relaxed_by_dft": {"cubic_cell_side_angstrom": 10.594, "positions_angstrom": {"Hf": [[5.143, 5.799, 1.76], [2.62, 0.06, 3.728], [4.48, 0.024, 9.238], [8.002, 8.356, 1.852], [2.613, 3.471, 4.986], [6.525, 7.57, 4.783], [3.105, 2.947, 9.613], [6.705, 4.008, 10.104], [7.61, 0.096, 10.287], [10.347, 0.501, 2.128], [6.171, 4.221, 4.572], [10.565, 1.033, 9.058], [9.994, 7.702, 9.79], [5.091, 1.481, 6.332], [0.451, 4.241, 8.101]], "O": [[10.108, 5.941, 8.738], [3.203, 2.051, 3.376], [2.002, 9.183, 7.211], [5.833, 5.605, 6.134], [5.611, 9.959, 0.221], [1.641, 3.603, 6.659], [4.171, 6.826, 0.118], [2.434, 4.84, 8.986], [5.189, 5.378, 8.744], [6.931, 2.409, 4.141], [5.801, 1.498, 2.026], [1.645, 7.325, 9.493], [4.006, 8.481, 8.62], [10.266, 5.287, 6.282], [6.195, 5.998, 3.538], [4.064, 10.426, 7.109], [10.191, 9.084, 4.936], [0.334, 9.57, 9.587], [8.786, 7.194, 3.458], [8.907, 4.252, 3.037], [0.495, 0.575, 6.948], [8.835, 0.667, 3.683], [0.693, 0.743, 4.149], [0.946, 7.179, 3.716], [9.646, 2.395, 5.449], [2.509, 3.584, 1.313], [1.083, 2.732, 9.401], [6.4, 10.161, 8.523], [9.124, 6.824, 0.798], [8.655, 0.603, 8.406], [6.972, 9.147, 3.656], [3.109, 9.529, 10.581], [2.674, 9.009, 4.893], [4.174, 9.876, 2.6], [4.504, 7.599, 4.921], [0.297, 4.981, 1.345], [3.755, 1.447, 0.22], [1.614, 10.439, 2.053], [9.987, 9.0, 2.315], [4.944, 4.013, 2.815], [6.061, 7.746, 1.564], [7.986, 4.641, 5.453], [5.387, 0.381, 4.698], [3.618, 7.21, 2.44], [4.599, 3.26, 5.542], [7.701, 10.432, 1.708], [2.728, 1.24, 5.764], [0.968, 3.887, 3.721], [8.127, 10.305, 6.053], [7.473, 6.409, 8.129], [7.07, 2.045, 9.621], [9.253, 8.265, 7.972], [0.224, 2.368, 1.815], [3.021, 5.373, 4.528], [8.649, 3.895, 0.034], [4.402, 2.065, 8.346], [6.9, 5.327, 0.999], [8.336, 8.84, 10.358], [8.164, 7.587, 5.948], [5.947, 8.556, 6.584], [7.129, 3.959, 8.09], [9.577, 0.792, 0.189], [2.274, 0.578, 8.674], [9.467, 2.835, 8.159], [4.779, 3.81, 0.269], [6.934, 1.872, 6.871], [3.266, 6.788, 7.067]], "Si": [[7.908, 2.197, 8.113], [1.027, 3.717, 2.027], [2.215, 0.25, 7.003], [6.371, 5.351, 7.602], [10.182, 8.047, 3.67]], "Ta": [[9.866, 0.351, 5.352], [3.488, 6.465, 8.925], [6.84, 0.628, 3.443], [4.408, 8.739, 1.2], [4.225, 2.494, 1.825], [9.641, 4.092, 4.782]], "Ti": [[3.913, 8.48, 6.49], [9.032, 5.029, 1.347], [7.549, 9.214, 7.314], [9.038, 6.579, 7.128], [2.026, 9.057, 9.121], [2.8, 7.1, 4.079]]}}, "run_times": ["melt and quench on the learned potential PET-MAD-S 1.6 (with VASP's single points, to correct its pressure), 6 runs (99 to 102 atoms): 5,810 to 8,485 s each on 4 vCPUs (AMD EPYC).", "r²SCAN+rVV10 relaxation in VASP, 6 runs (99 to 102 atoms): 417 to 1,725 s each on 16 vCPUs (AMD EPYC, Intel Xeon).", "r²SCAN response to a field in VASP, 4 runs (99 to 102 atoms): 1,470 to 3,064 s each on 16 vCPUs (AMD EPYC, Intel Xeon).", "r²SCAN+rVV10 force constants in VASP, 4 runs (99 to 102 atoms): 633 to 1,014 s each on 16 vCPUs (Intel Xeon).", "r²SCAN+rVV10 elastic constants in VASP, 6 runs (99 to 102 atoms): 1,276 to 3,030 s each on 16 vCPUs (AMD EPYC, Intel Xeon).", "HSE06 levels in VASP, 4 runs (99 to 102 atoms): 196 to 239 s each on 16 vCPUs (AMD EPYC, Intel Xeon).", "r²SCAN optical spectrum in VASP, 4 runs (99 to 102 atoms): 761 to 959 s each on 16 vCPUs (AMD EPYC).", "r²SCAN response to a field in VASP (again, by damped steps, as the Born charges had missed their sum rule) (102 atoms): 4,644 s on 16 vCPUs (AMD EPYC)."]}